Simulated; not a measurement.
{"material": "amorphous SiO₂/largely crystalline HfO₂ with an oxide layer of 50% Ca and 50% Na", "family": "dipole layers between amorphous silica and largely crystalline hafnia", "design": {"dopant": "Na", "codopant": "Ca", "share": 50}, "added_cations_1e14_per_cm2": {"Ca": 3.63, "Na": 3.63}, "method": "Learned potentials made this structure. NEP89 quenched the two films, and PET-MAD relaxed them, and then, with every mass set to 25 u, melted the middle of the stack at 5000 K, held it at 3200 K for 4.5 ps, cooled it to 1400 K in 9 ps and then to 100 K, and relaxed it. r²SCAN at 500 eV (PAW, Γ point, dipole correction) then relaxed it for up to 12 steps, towards 0.12 eV/Å. Atoms tagged 0 stayed where the potentials put them, and those tagged 2 moved as one body. The undoped stacks' and crystalline oxides' values were calculated beforehand in the DFT code, with the same PAW files. A threshold shift is the vacuum step of a blank, which is the same stack with a layer of HfO₂, less this stack's.", "check_against_measurements": "This method missed its check: for six elements, differences between mean shifts were 0.32 V off, where 0.25 was allowed and predicting no change gives 0.44. That supports a large change's direction, and not its size. The other quantities are unchecked. No measured shift was compared for Ca. No measured shift was compared for Na.", "limits": "There is no silicon channel, gate metal or fixed charge, and the layer was put at the interface by hand. The potentials have no explicit long-range electrostatics. PET-MAD's energies favour large dipoles more than r²SCAN's do, so it probably exaggerates differences between layers. The slab's free faces can set its gap. The melt's height is fixed by an assumed volume for each oxide, which the added thickness mostly repeats.", "note": "This is one small glass. Its step scatters from glass to glass by 0.6 to 1.2 V, depending on the layer, so only the mean of many is a prediction. A state's shares are as the DFT code divides it among the atoms, and another division would give other shares.", "zero_of_the_shifts": "The blank only adds HfO₂ to HfO₂, which should shift nothing, yet its vacuum step lies 0.26 ± 0.05 V from that of the stack with no layer, for an unknown cause. So the zero of these shifts is unsure by about that much, and those from the blank were mostly more negative than the measured ones.", "threshold_shift_of_all_cells_V": {"mean": -1.185, "standard_error": 0.087, "cells": 128, "mean_from_the_stack_with_no_layer": -0.92}, "r2SCAN": {"vacuum_step_hafnia_less_silica_eV": 0.293, "slab_gap_eV": 3.921, "highest_filled_state_shares": {"O": 0.96, "Si": 0.0, "Hf": 0.04, "Ca": 0.0, "Na": 0.0}, "lowest_empty_state_shares": {"O": 0.66, "Si": 0.22, "Hf": 0.0, "Ca": 0.02, "Na": 0.1}, "threshold_shift_V": -1.863, "largest_force_left_eV_per_angstrom": 1.086, "dopants": {"Ca": {"effective_coordination_number": 4.47, "oxygen_bond_angstrom": 2.328, "share_of_its_oxygens_on_Si": 0.5, "share_of_its_oxygens_on_Hf": 0.64}, "Na": {"effective_coordination_number": 4.3, "oxygen_bond_angstrom": 2.41, "share_of_its_oxygens_on_Si": 0.37, "share_of_its_oxygens_on_Hf": 0.63}}, "Si_O_Si_bridges": 44, "oxygens_on_one_Si": 8, "O_O_bonds": 0}, "structure_from_the_learned_potentials": {"cell_angstrom": [10.5, 10.5, 28.0], "elements": "O Si Si O O Si Si O O Si O O O O O O Si Si O O O O O Si O O O O O Si O O Si Si Si O O O O O Si O Si O O Si O Si O O O O O O Si Si Si O Si O Si O O O O O Si Si Si O O O O O O O Hf O O Hf Hf O Hf O Hf O O Hf O O O Hf O O Hf O Hf O O Hf O O O O Hf O O O Hf Hf O O O Hf O Hf O Hf O O O Hf O Hf O Hf O O O Hf O O Hf O O Hf O Hf O O O Hf O O Ca Na O O Na Ca O Ca Na Ca O Na O O", "tags": "01110110100100100000110011110000010110001101001101000110001101001101100012212112121121211212222111121122221221122221211121122112121112212211212211111111111111", "positions_angstrom": [[3.617, 1.126, 7.212], [0.813, 1.578, 14.063], [7.397, 0.272, 11.281], [7.632, 0.684, 9.723], [2.63, 7.328, 5.385], [0.897, 8.572, 10.855], [3.71, 1.35, 13.069], [6.095, 4.151, 5.622], [7.483, 7.153, 13.037], [1.507, 3.139, 6.008], [9.418, 0.23, 5.839], [1.861, 7.61, 9.927], [2.141, 4.634, 5.769], [0.182, 6.115, 5.831], [5.983, 3.128, 10.079], [10.441, 2.784, 5.676], [6.279, 2.517, 5.812], [1.749, 6.162, 6.161], [7.219, 9.412, 6.69], [8.988, 1.961, 7.762], [3.353, 0.21, 11.973], [8.506, 4.725, 14.731], [2.459, 2.173, 5.111], [8.832, 9.543, 6.792], [6.392, 3.819, 12.739], [3.904, 9.316, 9.853], [7.754, 6.797, 10.452], [0.255, 0.118, 14.497], [9.32, 8.074, 6.395], [2.61, 7.685, 8.481], [4.846, 8.746, 6.152], [6.202, 2.205, 7.411], [6.778, 5.261, 6.612], [6.921, 7.615, 11.615], [9.443, 6.507, 6.767], [10.148, 1.425, 9.986], [6.274, 1.247, 11.832], [1.699, 2.822, 7.603], [9.465, 6.393, 8.398], [7.808, 2.2, 5.36], [9.698, 1.785, 11.539], [5.352, 7.369, 11.131], [3.26, 8.761, 5.928], [9.876, 8.277, 10.302], [5.09, 1.649, 5.096], [9.194, 1.832, 6.137], [2.998, 1.461, 9.642], [2.939, 0.034, 10.443], [9.324, 9.931, 8.29], [10.029, 5.584, 10.791], [3.969, 6.852, 8.794], [2.619, 8.9, 7.406], [6.53, 4.688, 8.112], [1.417, 10.026, 10.335], [5.765, 2.802, 11.697], [3.077, 2.262, 8.239], [6.088, 8.315, 7.058], [6.265, 6.781, 6.568], [9.334, 6.773, 10.004], [4.845, 0.875, 14.104], [3.602, 1.123, 5.581], [2.432, 1.722, 14.004], [8.343, 5.433, 6.268], [1.749, 6.509, 7.769], [7.062, 9.225, 11.48], [8.833, 0.451, 12.067], [5.746, 3.326, 8.489], [9.049, 0.853, 8.968], [4.825, 7.958, 9.727], [5.972, 8.356, 8.691], [3.092, 10.142, 5.078], [4.138, 3.494, 8.339], [5.959, 0.414, 17.346], [0.333, 8.049, 20.898], [0.382, 9.8, 22.853], [0.132, 2.69, 14.998], [1.748, 9.798, 21.378], [7.565, 2.229, 16.236], [1.672, 0.951, 16.985], [6.996, 2.792, 21.397], [2.97, 8.146, 18.816], [5.585, 1.046, 20.908], [9.128, 3.466, 16.048], [5.48, 5.463, 15.994], [9.588, 4.542, 22.489], [7.711, 7.918, 17.321], [8.44, 9.796, 22.918], [8.616, 4.748, 18.964], [10.152, 4.348, 17.582], [8.108, 4.541, 21.11], [4.731, 7.161, 18.208], [6.996, 6.292, 21.396], [3.183, 9.796, 22.913], [8.442, 6.296, 22.918], [1.747, 2.797, 21.376], [2.149, 4.794, 16.617], [5.94, 8.878, 17.712], [4.095, 2.096, 16.298], [10.16, 8.063, 15.364], [7.0, 9.794, 21.392], [1.808, 9.76, 19.352], [7.417, 9.803, 19.174], [5.626, 2.792, 22.869], [5.581, 4.541, 20.91], [1.746, 6.298, 21.378], [2.862, 8.049, 21.094], [7.59, 4.716, 17.3], [8.111, 8.044, 21.105], [9.586, 8.044, 22.488], [5.611, 5.295, 17.949], [7.132, 6.112, 19.33], [5.582, 8.037, 20.91], [8.441, 2.791, 22.922], [9.589, 1.045, 22.487], [5.627, 6.29, 22.869], [0.667, 0.894, 18.662], [0.331, 4.547, 20.897], [7.546, 1.381, 18.087], [8.785, 3.049, 11.423], [9.49, 1.739, 18.016], [0.384, 2.798, 22.854], [4.255, 0.062, 15.895], [7.286, 2.952, 19.261], [4.33, 4.546, 22.491], [5.626, 9.794, 22.859], [2.757, 3.065, 17.342], [2.036, 6.289, 19.259], [2.865, 1.046, 21.092], [10.145, 9.579, 17.901], [4.33, 8.045, 22.491], [4.324, 3.854, 18.275], [0.482, 1.872, 12.479], [0.965, 5.978, 17.656], [2.861, 4.55, 21.094], [0.382, 6.296, 22.855], [0.888, 9.4, 16.064], [0.336, 1.052, 20.896], [4.331, 1.044, 22.489], [1.81, 7.78, 17.192], [1.838, 2.539, 19.128], [8.113, 1.044, 21.102], [8.91, 8.341, 18.801], [3.184, 2.797, 22.905], [3.184, 6.299, 22.91], [5.816, 3.271, 15.035], [4.238, 1.128, 19.138], [0.94, 8.301, 12.388], [2.75, 9.428, 15.33], [8.958, 3.944, 9.351], [7.466, 6.626, 15.405], [3.989, 9.63, 17.967], [8.396, 4.903, 12.521], [3.799, 7.192, 15.571], [9.617, 8.906, 13.4], [5.49, 8.845, 15.816], [1.728, 5.372, 10.529], [9.747, 6.514, 18.772], [4.184, 2.654, 12.177]]}, "structure_after_r2SCAN": {"cell_angstrom": [10.5, 10.5, 28.0], "elements": "O Si Si O O Si Si O O Si O O O O O O Si Si O O O O O Si O O O O O Si O O Si Si Si O O O O O Si O Si O O Si O Si O O O O O O Si Si Si O Si O Si O O O O O Si Si Si O O O O O O O Hf O O Hf Hf O Hf O Hf O O Hf O O O Hf O O Hf O Hf O O Hf O O O O Hf O O O Hf Hf O O O Hf O Hf O Hf O O O Hf O Hf O Hf O O O Hf O O Hf O O Hf O Hf O O O Hf O O Ca Na O O Na Ca O Ca Na Ca O Na O O", "tags": "01110110100100100000110011110000010110001101001101000110001101001101100012212112121121211212222111121122221221122221211121122112121112212211212211111111111111", "positions_angstrom": [[3.617, 1.126, 7.212], [0.887, 1.729, 13.944], [7.399, 0.375, 11.294], [7.631, 0.744, 9.725], [2.63, 7.328, 5.385], [0.935, 8.565, 10.882], [3.818, 1.625, 13.031], [6.095, 4.151, 5.622], [7.625, 7.383, 13.001], [1.507, 3.139, 6.008], [9.418, 0.23, 5.839], [1.891, 7.676, 9.929], [2.141, 4.634, 5.769], [0.182, 6.115, 5.831], [6.031, 3.151, 10.055], [10.441, 2.784, 5.676], [6.279, 2.517, 5.812], [1.749, 6.162, 6.161], [7.219, 9.412, 6.69], [8.988, 1.961, 7.762], [3.585, 0.361, 12.024], [8.946, 5.179, 14.52], [2.459, 2.173, 5.111], [8.832, 9.543, 6.792], [6.445, 3.992, 12.681], [3.943, 9.337, 9.924], [7.802, 6.931, 10.435], [0.356, 0.243, 14.401], [9.32, 8.074, 6.395], [2.61, 7.685, 8.481], [4.846, 8.746, 6.152], [6.202, 2.205, 7.411], [6.778, 5.261, 6.612], [6.964, 7.754, 11.588], [9.443, 6.507, 6.767], [10.188, 1.394, 9.942], [6.348, 1.404, 11.881], [1.699, 2.822, 7.603], [9.465, 6.393, 8.398], [7.808, 2.2, 5.36], [9.742, 1.801, 11.489], [5.402, 7.376, 11.137], [3.26, 8.761, 5.928], [9.928, 8.37, 10.279], [5.09, 1.649, 5.096], [9.194, 1.832, 6.137], [2.98, 1.427, 9.626], [3.029, 0.075, 10.548], [9.324, 9.931, 8.29], [10.105, 5.755, 10.881], [3.969, 6.852, 8.794], [2.619, 8.9, 7.406], [6.53, 4.688, 8.112], [1.491, 10.068, 10.65], [5.816, 2.943, 11.664], [3.077, 2.262, 8.239], [6.088, 8.315, 7.058], [6.265, 6.781, 6.568], [9.376, 6.854, 9.992], [4.971, 1.476, 14.146], [3.602, 1.123, 5.581], [2.49, 1.952, 13.902], [8.343, 5.433, 6.268], [1.749, 6.509, 7.769], [6.942, 9.356, 11.408], [8.864, 0.49, 12.044], [5.746, 3.326, 8.489], [9.035, 0.86, 8.959], [4.83, 7.954, 9.735], [5.972, 8.356, 8.691], [3.092, 10.142, 5.078], [4.138, 3.494, 8.339], [6.163, 1.161, 17.186], [0.626, 8.702, 20.686], [0.675, 10.453, 22.641], [0.219, 2.874, 14.831], [2.041, 10.452, 21.166], [7.81, 2.864, 16.138], [2.01, 1.152, 16.769], [7.289, 3.445, 21.184], [3.361, 8.688, 18.721], [5.878, 1.7, 20.696], [9.453, 3.96, 15.933], [5.774, 5.942, 15.917], [9.881, 5.196, 22.276], [7.963, 8.561, 17.026], [8.733, 10.449, 22.706], [9.066, 5.39, 18.796], [10.561, 4.932, 17.374], [8.401, 5.195, 20.898], [5.135, 7.796, 18.048], [7.289, 6.946, 21.184], [3.476, 10.45, 22.7], [8.735, 6.949, 22.706], [2.04, 3.451, 21.163], [2.455, 5.633, 16.283], [6.214, 9.594, 17.458], [4.124, 2.818, 16.269], [10.767, 7.97, 15.679], [7.292, 10.447, 21.18], [2.123, 10.352, 19.163], [7.703, 10.457, 18.946], [5.919, 3.445, 22.657], [5.874, 5.194, 20.698], [2.039, 6.952, 21.166], [3.155, 8.702, 20.882], [8.023, 5.388, 17.129], [8.404, 8.697, 20.893], [9.879, 8.698, 22.276], [6.029, 5.951, 17.867], [7.557, 6.816, 19.13], [5.875, 8.691, 20.697], [8.734, 3.445, 22.71], [9.881, 1.698, 22.275], [5.92, 6.943, 22.657], [0.985, 1.42, 18.442], [0.624, 5.2, 20.684], [7.805, 1.994, 17.972], [8.914, 3.122, 11.336], [9.78, 2.272, 17.8], [0.676, 3.451, 22.642], [4.232, 0.717, 15.913], [7.6, 3.64, 19.049], [4.622, 5.199, 22.278], [5.919, 10.447, 22.647], [3.072, 4.059, 17.318], [2.197, 6.988, 18.984], [3.158, 1.699, 20.88], [10.422, 10.085, 17.761], [4.623, 8.698, 22.278], [4.626, 4.648, 18.268], [0.566, 1.91, 12.358], [1.126, 6.835, 17.155], [3.154, 5.204, 20.882], [0.675, 6.949, 22.642], [1.31, 9.815, 16.006], [0.629, 1.705, 20.684], [4.624, 1.698, 22.277], [2.418, 8.43, 16.99], [2.11, 3.112, 18.85], [8.406, 1.698, 20.89], [9.102, 8.891, 18.601], [3.477, 3.45, 22.693], [3.477, 6.952, 22.697], [5.956, 3.603, 14.994], [4.489, 1.848, 18.945], [0.944, 8.099, 12.391], [2.995, 9.941, 15.031], [10.016, 3.899, 9.365], [7.727, 6.878, 15.345], [4.295, 10.278, 17.89], [8.411, 5.012, 12.361], [4.142, 7.75, 15.47], [9.82, 8.839, 13.645], [5.622, 9.603, 15.646], [1.47, 5.968, 12.028], [10.068, 7.149, 18.514], [4.211, 2.862, 12.031]]}, "run_times": ["melt and quench of 2 cells with the learned potential PET-MAD, 64 runs (158 atoms): 2,185 to 5,118 s each on 4 vCPUs (AMD EPYC, Intel Xeon).", "r²SCAN relaxation, 128 runs (158 atoms): 114 to 1,376 s each on 16 vCPUs (AMD EPYC, Intel Xeon).", "HSE06 single point, 4 runs (158 atoms): 381 to 628 s each on 16 vCPUs (AMD EPYC)."]}